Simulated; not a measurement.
{"material": "amorphous SiO₂/largely crystalline HfO₂ with an oxide layer of 75% Eu and 25% Pr", "family": "dipole layers between amorphous silica and largely crystalline hafnia", "design": {"dopant": "Eu", "codopant": "Pr", "share": 25}, "added_cations_1e14_per_cm2": {"Eu": 5.44, "Pr": 1.81}, "method": "Learned potentials made this structure. NEP89 quenched the two films, and PET-MAD relaxed them, and then, with every mass set to 25 u, melted the middle of the stack at 5000 K, held it at 3200 K for 4.5 ps, cooled it to 1400 K in 9 ps and then to 100 K, and relaxed it. r²SCAN in VASP at 420 eV (PAW, Γ point, dipole correction) then relaxed it for up to 12 steps, towards 0.12 eV/Å. Atoms tagged 0 stayed where the potentials put them, and those tagged 2 moved as one body. A threshold shift is the vacuum step of a blank, which is the same stack with a layer of HfO₂, less this stack's. The learned potential is poor for open 4f shells, so it melted Y in place of Eu, and only the DFT relaxation tells the two apart. There Eu is trivalent, with its 4f electrons held in the core, so their levels are left out of the gap. The learned potential is poor for open 4f shells, so it melted La in place of Pr, and only the DFT relaxation tells the two apart. There Pr is trivalent, with its 4f electrons held in the core, so their levels are left out of the gap. Our DFT code has no PAW file of Eu, Gd or Yb with 4f in the core, so VASP calculated these cells. The undoped ones are our DFT code's.", "check_against_measurements": "This method missed its check: for six elements, differences between mean shifts were 0.32 V off, where 0.25 was allowed and predicting no change gives 0.44. That supports a large change's direction, and not its size. The other quantities are unchecked. No measured shift was compared for Eu. No measured shift was compared for Pr.", "limits": "There is no silicon channel, gate metal or fixed charge, and the layer was put at the interface by hand. The potentials have no explicit long-range electrostatics. PET-MAD's energies favour large dipoles more than r²SCAN's do, so it probably exaggerates differences between layers. The slab's free faces can set its gap. The melt's height is fixed by an assumed volume for each oxide, which the added thickness mostly repeats.", "note": "This is one small glass. Its step scatters from glass to glass by 0.6 to 1.2 V, depending on the layer, so only the mean of many is a prediction. A state's shares are of its weight inside VASP's PAW spheres, and another division would give other shares.", "caution": "Some of these results are doubtful; see the notes after them.", "zero_of_the_shifts": "The blank only adds HfO₂ to HfO₂, which should shift nothing, yet its vacuum step lies 0.26 ± 0.05 V from that of the stack with no layer, for an unknown cause. So the zero of these shifts is unsure by about that much, and those from the blank were mostly more negative than the measured ones.", "threshold_shift_of_all_cells_V": {"mean": -0.383, "standard_error": 0.066, "cells": 128, "mean_from_the_stack_with_no_layer": -0.118}, "r2SCAN": {"vacuum_step_hafnia_less_silica_eV": -1.681, "slab_gap_eV": 3.804, "highest_filled_state_shares": {"Si": 0.0, "O": 0.93, "Hf": 0.04, "Eu": 0.01, "Pr": 0.01}, "lowest_empty_state_shares": {"Si": 0.0, "O": 0.14, "Hf": 0.84, "Eu": 0.01, "Pr": 0.01}, "threshold_shift_V": -0.401, "largest_force_left_eV_per_angstrom": 0.225, "dopants": {"Eu": {"effective_coordination_number": 5.26, "oxygen_bond_angstrom": 2.305, "share_of_its_oxygens_on_Si": 0.52, "share_of_its_oxygens_on_Hf": 0.64}, "Pr": {"effective_coordination_number": 4.63, "oxygen_bond_angstrom": 2.378, "share_of_its_oxygens_on_Si": 0.27, "share_of_its_oxygens_on_Hf": 0.73}}, "Si_O_Si_bridges": 40, "oxygens_on_one_Si": 16, "O_O_bonds": 0}, "structure_from_the_learned_potentials": {"cell_angstrom": [10.5, 10.5, 29.0], "elements": "Si Si Si O O Si O Si O O O O O Si O Si O Si O O O Si O O Si O O O O O Si Si Si O Si Si O Si O O O O Si O Si O O O O O Si Si O O O Si Si O O O Si O O Si O O O O O O O O Hf O O O Hf O O O O O O O O O O O Hf Hf O O O O Hf O Hf Hf Hf Hf Hf O O O O Hf O Hf O Hf Hf O O O O Hf O O Hf O Hf Hf Hf O O Hf Hf O Hf Hf O O O O Hf O O O O O O O O O O O O O Eu O O O Eu Eu O Pr O Pr O Eu Eu Eu O O", "tags": "10000010011110101010001000001111110011000001101000111111111011110110100012221221221222211111122111212121121212221121112221122111221221211122122111111111111111111111", "positions_angstrom": [[5.898, 3.775, 15.48], [4.351, 6.326, 8.619], [2.448, 8.462, 7.77], [2.838, 4.144, 5.93], [7.627, 9.33, 5.072], [5.653, 1.527, 7.519], [5.153, 0.752, 8.85], [7.677, 0.293, 5.766], [6.146, 0.677, 6.2], [4.048, 8.842, 13.219], [9.59, 7.869, 12.72], [3.184, 5.936, 9.815], [7.024, 4.941, 15.352], [7.079, 5.138, 5.872], [9.445, 10.245, 11.615], [1.261, 4.443, 6.18], [2.06, 3.542, 10.035], [0.442, 7.311, 6.12], [4.28, 9.28, 10.552], [1.574, 8.473, 6.386], [0.241, 3.421, 5.378], [9.214, 2.897, 5.695], [1.262, 8.802, 11.74], [8.537, 1.519, 5.036], [8.112, 7.9, 5.702], [5.745, 7.101, 8.46], [7.882, 7.853, 7.323], [10.353, 6.924, 7.571], [2.47, 8.484, 19.788], [8.542, 2.213, 11.998], [0.194, 7.306, 9.131], [2.089, 2.16, 10.933], [6.808, 6.025, 11.099], [0.645, 5.913, 9.875], [7.291, 6.694, 8.312], [4.309, 4.074, 6.608], [5.738, 7.232, 11.346], [9.496, 1.297, 11.106], [3.362, 9.729, 8.118], [4.557, 2.524, 6.92], [8.149, 4.062, 5.31], [8.451, 0.153, 7.184], [8.473, 1.536, 8.053], [0.552, 1.76, 11.18], [3.9, 10.437, 9.486], [7.405, 5.312, 7.464], [1.501, 8.275, 9.059], [3.285, 7.091, 7.684], [7.002, 2.208, 8.122], [9.685, 7.836, 5.268], [4.647, 6.023, 17.046], [8.296, 7.195, 13.352], [7.792, 6.448, 9.814], [2.674, 6.37, 13.409], [9.103, 5.507, 17.194], [10.187, 8.819, 11.54], [8.575, 5.229, 15.66], [9.035, 1.286, 9.53], [9.466, 3.968, 15.228], [4.376, 4.826, 8.043], [2.415, 6.284, 14.966], [6.136, 4.613, 10.845], [2.878, 2.434, 12.3], [1.756, 4.886, 9.263], [0.984, 4.418, 7.799], [2.846, 1.018, 10.058], [6.032, 6.742, 17.511], [9.368, 2.627, 7.293], [5.098, 3.522, 14.104], [7.318, 6.586, 5.138], [1.026, 5.926, 5.542], [5.529, 4.662, 5.682], [0.974, 9.81, 19.822], [3.756, 6.376, 22.142], [6.243, 1.129, 23.901], [3.756, 9.875, 22.144], [5.923, 2.832, 19.775], [6.285, 6.376, 21.944], [1.038, 6.372, 21.965], [5.105, 4.646, 20.357], [6.242, 4.627, 23.898], [3.443, 1.122, 23.962], [0.654, 10.183, 17.867], [8.683, 8.124, 23.964], [0.997, 4.622, 23.921], [6.243, 8.132, 23.894], [9.012, 2.869, 22.15], [10.0, 4.621, 20.236], [4.184, 9.845, 19.554], [5.701, 9.112, 12.243], [3.788, 1.416, 15.753], [2.469, 4.425, 20.273], [4.932, 1.078, 20.42], [6.285, 9.883, 21.94], [2.294, 6.373, 23.545], [3.852, 6.128, 18.476], [9.469, 6.629, 18.884], [8.976, 3.023, 19.538], [10.13, 1.12, 22.444], [5.624, 0.786, 16.935], [7.536, 9.874, 23.529], [0.956, 6.202, 18.504], [1.039, 9.874, 21.964], [2.524, 0.669, 19.862], [1.746, 2.696, 18.162], [2.294, 2.871, 23.544], [10.158, 8.274, 20.226], [10.127, 4.62, 22.447], [5.068, 2.267, 18.139], [7.535, 6.373, 23.531], [2.294, 9.873, 23.545], [9.012, 9.872, 22.148], [9.253, 8.175, 17.558], [7.682, 0.279, 17.081], [6.287, 2.872, 21.942], [1.885, 2.566, 20.107], [7.599, 1.611, 19.866], [5.917, 9.865, 18.546], [7.535, 2.87, 23.531], [3.443, 8.123, 23.961], [4.874, 4.625, 22.425], [2.153, 1.036, 16.935], [2.351, 6.312, 19.844], [1.04, 2.867, 21.962], [3.758, 2.874, 22.146], [5.985, 6.358, 19.64], [0.249, 8.908, 16.253], [4.99, 8.009, 20.295], [4.873, 8.127, 22.423], [4.875, 1.125, 22.424], [6.081, 0.461, 12.029], [0.998, 8.124, 23.922], [8.681, 4.62, 23.962], [3.821, 6.825, 15.842], [10.128, 8.123, 22.447], [5.67, 9.727, 15.581], [10.45, 1.312, 20.27], [7.387, 4.229, 19.268], [0.999, 1.125, 23.922], [8.685, 1.12, 23.963], [4.85, 4.49, 16.546], [9.013, 6.372, 22.152], [3.442, 4.624, 23.96], [6.686, 2.385, 15.866], [8.743, 6.706, 14.886], [9.52, 2.663, 17.708], [2.152, 4.769, 15.444], [1.743, 10.046, 15.56], [8.945, 1.658, 15.88], [9.353, 9.852, 15.29], [9.731, 8.144, 10.094], [7.781, 5.966, 12.44], [7.527, 8.75, 15.987], [3.668, 9.118, 15.305], [7.737, 7.253, 19.673], [7.878, 9.832, 19.548], [1.073, 2.202, 15.666], [6.325, 2.669, 12.04], [1.317, 7.327, 15.557], [2.947, 7.592, 11.634], [2.923, 2.916, 14.363], [0.584, 4.11, 16.87], [3.654, 10.142, 17.593], [7.135, 8.301, 13.641]]}, "structure_after_r2SCAN": {"cell_angstrom": [10.5, 10.5, 29.0], "elements": "Si Si Si O O Si O Si O O O O O Si O Si O Si O O O Si O O Si O O O O O Si Si Si O Si Si O Si O O O O Si O Si O O O O O Si Si O O O Si Si O O O Si O O Si O O O O O O O O Hf O O O Hf O O O O O O O O O O O Hf Hf O O O O Hf O Hf Hf Hf Hf Hf O O O O Hf O Hf O Hf Hf O O O O Hf O O Hf O Hf Hf Hf O O Hf Hf O Hf Hf O O O O Hf O O O O O O O O O O O O O Eu O O O Eu Eu O Pr O Pr O Eu Eu Eu O O", "tags": "10000010011110101010001000001111110011000001101000111111111011110110100012221221221222211111122111212121121212221121112221122111221221211122122111111111111111111111", "positions_angstrom": [[5.741, 3.783, 15.379], [4.351, 6.326, 8.619], [2.448, 8.462, 7.77], [2.838, 4.144, 5.93], [7.627, 9.33, 5.072], [5.653, 1.527, 7.519], [5.115, 0.802, 8.861], [7.677, 0.293, 5.766], [6.146, 0.677, 6.2], [3.967, 8.855, 13.101], [9.412, 7.851, 12.601], [3.139, 5.906, 9.779], [6.842, 4.969, 15.274], [7.079, 5.138, 5.872], [9.269, 10.277, 11.622], [1.261, 4.443, 6.18], [1.946, 3.553, 10.059], [0.442, 7.311, 6.12], [4.2, 9.345, 10.522], [1.574, 8.473, 6.386], [0.241, 3.421, 5.378], [9.214, 2.897, 5.695], [1.105, 8.898, 11.758], [8.537, 1.519, 5.036], [8.112, 7.9, 5.702], [5.745, 7.101, 8.46], [7.882, 7.853, 7.323], [10.353, 6.924, 7.571], [2.215, 8.477, 19.637], [8.438, 2.268, 11.996], [0.166, 7.33, 9.126], [1.991, 2.14, 10.888], [6.71, 6.04, 11.036], [0.612, 5.947, 9.884], [7.291, 6.694, 8.312], [4.309, 4.074, 6.608], [5.689, 7.295, 11.229], [9.394, 1.33, 11.122], [3.362, 9.729, 8.118], [4.557, 2.524, 6.92], [8.149, 4.062, 5.31], [8.451, 0.153, 7.184], [8.473, 1.536, 8.053], [0.466, 1.744, 11.223], [3.843, 10.497, 9.457], [7.405, 5.312, 7.464], [1.511, 8.264, 9.077], [3.285, 7.091, 7.684], [7.002, 2.208, 8.122], [9.685, 7.836, 5.268], [4.44, 6.01, 16.911], [8.133, 7.198, 13.277], [7.786, 6.432, 9.814], [2.482, 6.422, 13.312], [8.868, 5.558, 17.127], [10.044, 8.869, 11.506], [8.389, 5.259, 15.586], [9.019, 1.301, 9.532], [9.288, 4.01, 15.15], [4.376, 4.826, 8.043], [2.227, 6.321, 14.866], [5.999, 4.655, 10.737], [2.854, 2.361, 12.213], [1.718, 4.902, 9.27], [0.984, 4.418, 7.799], [2.704, 1.03, 9.938], [5.816, 6.732, 17.397], [9.368, 2.627, 7.293], [4.994, 3.529, 13.972], [7.318, 6.586, 5.138], [1.026, 5.926, 5.542], [5.529, 4.662, 5.682], [0.737, 9.811, 19.69], [3.477, 6.352, 21.984], [5.964, 1.105, 23.743], [3.477, 9.851, 21.985], [5.672, 2.819, 19.64], [6.006, 6.352, 21.786], [0.759, 6.348, 21.807], [4.838, 4.633, 20.215], [5.963, 4.603, 23.74], [3.164, 1.098, 23.804], [0.439, 10.217, 17.746], [8.404, 8.099, 23.806], [0.718, 4.598, 23.763], [5.964, 8.108, 23.736], [8.733, 2.845, 21.991], [9.743, 4.595, 20.118], [3.942, 9.819, 19.431], [5.604, 9.166, 12.138], [3.58, 1.385, 15.651], [2.215, 4.42, 20.165], [4.671, 1.075, 20.273], [6.006, 9.858, 21.782], [2.016, 6.349, 23.386], [3.601, 6.079, 18.31], [9.251, 6.664, 18.813], [8.712, 3.012, 19.427], [9.851, 1.096, 22.286], [5.431, 0.785, 16.851], [7.257, 9.85, 23.371], [0.727, 6.218, 18.462], [0.76, 9.85, 21.805], [2.28, 0.649, 19.79], [1.55, 2.676, 18.081], [2.015, 2.847, 23.386], [9.895, 8.3, 20.104], [9.848, 4.596, 22.289], [4.828, 2.274, 18.003], [7.256, 6.349, 23.373], [2.015, 9.849, 23.387], [8.733, 9.847, 21.989], [9.074, 8.216, 17.502], [7.481, 0.275, 17.025], [6.008, 2.848, 21.783], [1.678, 2.551, 20.005], [7.332, 1.61, 19.733], [5.674, 9.822, 18.427], [7.256, 2.846, 23.372], [3.164, 8.099, 23.802], [4.595, 4.601, 22.267], [1.936, 1.054, 16.836], [2.18, 6.311, 19.737], [0.761, 2.843, 21.804], [3.479, 2.85, 21.987], [5.772, 6.326, 19.516], [0.042, 8.932, 16.155], [4.7, 7.942, 20.152], [4.594, 8.103, 22.265], [4.596, 1.101, 22.266], [5.959, 0.518, 11.944], [0.72, 8.1, 23.763], [8.402, 4.596, 23.804], [3.651, 6.828, 15.71], [9.849, 8.099, 22.288], [5.456, 9.786, 15.477], [10.166, 1.261, 20.138], [7.128, 4.224, 19.164], [0.72, 1.1, 23.763], [8.406, 1.095, 23.805], [4.649, 4.474, 16.402], [8.734, 6.348, 21.994], [3.163, 4.6, 23.801], [6.492, 2.389, 15.789], [8.58, 6.725, 14.811], [9.302, 2.674, 17.624], [1.957, 4.815, 15.346], [1.464, 10.126, 15.436], [8.804, 1.657, 15.728], [9.13, 9.81, 15.193], [9.682, 8.22, 10.018], [7.611, 5.934, 12.419], [7.27, 8.687, 15.929], [3.412, 9.155, 15.167], [7.491, 7.263, 19.549], [7.693, 9.842, 19.363], [0.869, 2.236, 15.591], [6.213, 2.739, 12.006], [1.168, 7.391, 15.488], [2.803, 7.65, 11.516], [2.76, 2.942, 14.269], [0.401, 4.187, 16.842], [3.407, 10.162, 17.505], [6.976, 8.31, 13.555]]}, "notes_on_the_results": {"known_limit": "Where our DFT code holds a lanthanide's 4f shell in the core, it uses pslibrary's PAW files with an added f projector. That projector was set by agreement with VASP, so a repeat in VASP isn't wholly independent. "}, "run_times": ["melt and quench of 2 cells with the learned potential PET-MAD, 64 runs (164 atoms): 2,054 to 5,279 s each on 4 vCPUs (AMD EPYC, Intel Xeon).", "r²SCAN relaxation in VASP, 128 runs (164 atoms): 1,186 to 5,922 s each on 16 vCPUs (AMD EPYC, Intel Xeon).", "HSE06 single point in VASP, 4 runs (164 atoms): 1,214 to 2,394 s each on 16 vCPUs (AMD EPYC)."]}